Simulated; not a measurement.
{"formula": "Ta2Ru3Si2", "space_group": "R3m", "property": "elastic stiffness", "method": {"name": "r²SCAN, from the stresses under strains of about 1% with the atoms relaxed, at 0 K", "program": "dft", "known_error": "In our tests of r²SCAN on semiconductors and insulators without moments, the bulk modulus was typically 6% from the measured one (167 crystals), and the shear modulus 4%, mostly too high (57). The strained cells have tetrahedra with Blöchl's correction."}, "notes": ["The constants are the independent ones, in Voigt's notation, with x along a and y in the plane of a and b.", "The first three moduli are a polycrystal's, as Hill's means of Reuss's and Voigt's bounds, and they give the sound speeds and the Debye temperature. The hydrostatic bulk modulus is a single crystal's, in the limit of zero pressure. The minimum conductivity is Cahill's estimate of what vibrations alone would carry in the same solid fully disordered, at high temperature, and isn't the crystal's.", "An elastically stable crystal can still have unstable vibrations.", "The values leave out spin–orbit coupling.", "The remaining notes are on the crystal's structure and ground state.", "In an intermetallic compound, boride, carbide or silicide of a transition metal, the gap in r²SCAN can be too wide as well as too narrow."], "structure": {"cell": {"a": 4.236, "c": 20.674}, "sites": [["Ta", "3a", 0, 0, 0], ["Ta", "3a", 0, 0, 0.4897], ["Ru", "3a", 0, 0, 0.1219], ["Ru", "3a", 0, 0, 0.619], ["Ru", "3a", 0, 0, 0.8715], ["Si", "3a", 0, 0, 0.2512], ["Si", "3a", 0, 0, 0.7413]], "relaxed_in": "r²SCAN", "starting_structure": "a calculated one from the Open Quantum Materials Database"}, "values": {"bulk_modulus_GPa": 249, "shear_modulus_GPa": 111, "young_modulus_GPa": 290, "poisson_ratio": 0.31, "elastically_stable": true, "elastic_constants_GPa": {"C11": 414, "C12": 171, "C13": 171, "C33": 387, "C44": 101, "C14": -3.2}, "density_g_per_cm3": 11.2, "hydrostatic_bulk_modulus_GPa": 249, "bulk_modulus_bounds_GPa": [249, 249], "shear_modulus_bounds_GPa": [111, 112], "universal_anisotropy_index": 0.04, "bulk_over_shear_modulus": 2.24, "young_moduli_along_x_y_z_GPa": [311, 311, 286], "linear_compressibilities_along_x_y_z_per_TPa": [1.29, 1.29, 1.45], "longitudinal_sound_speed_km_per_s": 5.96, "transverse_sound_speed_km_per_s": 3.15, "mean_sound_speed_km_per_s": 3.52, "debye_temperature_K": 422, "minimum_lattice_thermal_conductivity_W_per_m_K": 1.1}, "ground_state": {"method": "r²SCAN", "program": "dft", "energy_above_hull_meV_per_atom": 28, "magnetic_order": "none"}, "run_times": {"this_property": ["r²SCAN relaxation in a fixed cell for the elastic constants, 4 runs (7 atoms, 16×16×16 k-mesh): from 60 s to 2.7 min (both of those: 5 steps) on 16 vCPUs (Intel Xeon), summing to 7.6 min."]}}